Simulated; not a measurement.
{"material": "amorphous Ti₀.₈Hf₀.₂O₂ on 4H-SiC", "family": "amorphous insulators on GaN and silicon carbide", "design": {"channel": "4H-SiC", "host": "Ti", "guest": "Hf", "share": 0.2, "nitrogen": 0}, "what": "one periodic stack of amorphous Ti₀.₈Hf₀.₂O₂ and 4H-SiC(0001), with two interfaces", "formula": "Hf6Ti24C120H24O72Si120", "method": "Quenched from the melt with the learned potential PET-MAD, and partly relaxed in r²SCAN with the channel's inner planes held. The barriers use this stack's line-up, HSE06 edges for the channel, and dielectric-dependent PBE0 edges for the vibrating glass. The channel is two mirrored halves, whose backs are capped with hydrogen and face each other across a gap.", "check_against_measurements": {"summary": "Barriers for holes were compared with 18 photoemission values from three groups, mostly of simple oxides on GaN. A change of insulator within one group's values was 0.63 eV off, against 1.03 eV for predicting no change, but among the metal oxides alone it was hardly better than predicting no change. Barriers for electrons failed the same check (1.6 eV off, no better than no change), and oxynitrides, the interface's own dipole and the other properties are unchecked.", "properties": {"barrier for holes": {"bar": "missed, with an error in a change of 0.63 eV, where 0.5 was allowed and predicting no change gives 1.03", "least_change_taken_as_resolved": "0.65 eV"}}, "failed": {"barrier for electrons": "an error in a change of 1.63 eV, against a bar of 0.50 and 1.60 for predicting no change"}}, "known_limit": "Against 12 measured cases on GaN and SiC, ten of this method's conduction edges were within about 0.8 eV, as often high as low. MgO's was about 3 eV too low, and that of an oxide of Al and Ti 1.5 eV too high. So a change in the barrier for electrons between insulators was no better than predicting none.", "caveats": ["By our own rule, a cell is partly crystallised if its cations' strongest Bragg peak is over half a perfect crystal's. Glassy ones have 0.15 to 0.4 of it, and some lie between.", "The hybrid's gaps of these glasses can miss those of real films by about 2 eV either way. Silica's is 9.9 eV against a measured 8.9 (Afanas'ev and Stesmans, 2000), and MgO's barriers on GaN are 2.3 eV for holes and 0.1 for electrons, against a measured 1.2 and 2.8 (Supardan and colleagues, 2019)."], "quench_ps": 14.1, "partly_crystallised": false, "strongest_bragg_peak_of_the_cations": 0.419, "barriers_ev": {"electrons": -0.289, "holes": 1.959}, "r2scan_gap_at_one_k_point_ev": 1.58, "largest_force_left_ev_angstrom": 0.034, "structure_from_learned_potential": {"lattice_angstrom": [[9.228, 5.328, 0.0], [-9.228, 5.328, 0.0], [0.0, 0.0, 42.467]], "sites_fractional": [["Si", 0.0009, 0.5012, 0.6454], ["Si", 0.1684, 0.833, 0.6452], ["Si", 0.9995, 0.0026, 0.646], ["Si", 0.1673, 0.3335, 0.6456], ["Si", 0.3343, 0.6688, 0.6449], ["Si", 0.3317, 0.1712, 0.6459], ["Si", 0.5012, 0.5001, 0.6447], ["Si", 0.6646, 0.8312, 0.6454], ["Si", 0.4981, 1.0, 0.6448], ["Si", 0.6664, 0.3347, 0.6439], ["Si", 0.8312, 0.6627, 0.6455], ["Si", 0.834, 0.1675, 0.6458], ["C", 0.1681, 0.6674, 0.63], ["C", 0.3321, 0.0029, 0.6311], ["C", 0.1658, 0.1676, 0.6301], ["C", 0.3343, 0.5011, 0.6311], ["C", 0.5, 0.8344, 0.63], ["C", 0.4994, 0.3339, 0.6299], ["C", 0.6671, 0.6658, 0.6304], ["C", 0.8311, 0.9988, 0.6308], ["C", 0.6662, 0.1668, 0.6312], ["C", 0.834, 0.4995, 0.6297], ["C", 0.9994, 0.8327, 0.6321], ["C", 0.0013, 0.3345, 0.6309], ["Si", 0.167, 0.6668, 0.5859], ["Si", 0.3328, 0.0006, 0.5863], ["Si", 0.1664, 0.1668, 0.5861], ["Si", 0.3333, 0.5001, 0.5862], ["Si", 0.5, 0.8336, 0.5859], ["Si", 0.4996, 0.3334, 0.5858], ["Si", 0.6668, 0.6664, 0.586], ["Si", 0.8329, 0.9998, 0.5864], ["Si", 0.6667, 0.1665, 0.5863], ["Si", 0.8335, 0.5, 0.5858], ["Si", 0.9998, 0.8332, 0.5867], ["Si", 0.0004, 0.3334, 0.5864], ["C", 0.1667, 0.5, 0.5713], ["C", 0.3333, 0.8333, 0.5713], ["C", 0.1667, 1.0, 0.5713], ["C", 0.3333, 0.3333, 0.5713], ["C", 0.5, 0.6667, 0.5713], ["C", 0.5, 0.1667, 0.5713], ["C", 0.6667, 0.5, 0.5713], ["C", 0.8333, 0.8333, 0.5713], ["C", 0.6667, 1.0, 0.5713], ["C", 0.8333, 0.3333, 0.5713], ["C", 0.0, 0.6667, 0.5713], ["C", 0.0, 0.1667, 0.5713], ["Si", 0.1667, 0.5, 0.5267], ["Si", 0.3333, 0.8333, 0.5267], ["Si", 0.1667, 1.0, 0.5267], ["Si", 0.3333, 0.3333, 0.5267], ["Si", 0.5, 0.6667, 0.5267], ["Si", 0.5, 0.1667, 0.5267], ["Si", 0.6667, 0.5, 0.5267], ["Si", 0.8333, 0.8333, 0.5267], ["Si", 0.6667, 1.0, 0.5267], ["Si", 0.8333, 0.3333, 0.5267], ["Si", 0.0, 0.6667, 0.5267], ["Si", 0.0, 0.1667, 0.5267], ["C", 0.1667, 0.6667, 0.5119], ["C", 0.3333, 0.0, 0.5119], ["C", 0.1667, 0.1667, 0.5119], ["C", 0.3333, 0.5, 0.5119], ["C", 0.5, 0.8333, 0.5119], ["C", 0.5, 0.3333, 0.5119], ["C", 0.6667, 0.6667, 0.5119], ["C", 0.8333, 0.0, 0.5119], ["C", 0.6667, 0.1667, 0.5119], ["C", 0.8333, 0.5, 0.5119], ["C", 0.0, 0.8333, 0.5119], ["C", 0.0, 0.3333, 0.5119], ["Si", 0.1667, 0.6667, 0.4674], ["Si", 0.3333, 0.0, 0.4674], ["Si", 0.1667, 0.1667, 0.4674], ["Si", 0.3333, 0.5, 0.4674], ["Si", 0.5, 0.8333, 0.4674], ["Si", 0.5, 0.3333, 0.4674], ["Si", 0.6667, 0.6667, 0.4674], ["Si", 0.8333, 0.0, 0.4674], ["Si", 0.6667, 0.1667, 0.4674], ["Si", 0.8333, 0.5, 0.4674], ["Si", 0.0, 0.8333, 0.4674], ["Si", 0.0, 0.3333, 0.4674], ["C", 1.0, 0.5, 0.4527], ["C", 0.1667, 0.8333, 0.4527], ["C", 0.0, 0.0, 0.4527], ["C", 0.1667, 0.3333, 0.4527], ["C", 0.3333, 0.6667, 0.4527], ["C", 0.3333, 0.1667, 0.4527], ["C", 0.5, 0.5, 0.4527], ["C", 0.6667, 0.8333, 0.4527], ["C", 0.5, 1.0, 0.4527], ["C", 0.6667, 0.3333, 0.4527], ["C", 0.8333, 0.6667, 0.4527], ["C", 0.8333, 0.1667, 0.4527], ["Si", 1.0, 0.5, 0.4081], ["Si", 0.1667, 0.8333, 0.4081], ["Si", 0.0, 0.0, 0.4081], ["Si", 0.1667, 0.3333, 0.4081], ["Si", 0.3333, 0.6667, 0.4081], ["Si", 0.3333, 0.1667, 0.4081], ["Si", 0.5, 0.5, 0.4081], ["Si", 0.6667, 0.8333, 0.4081], ["Si", 0.5, 1.0, 0.4081], ["Si", 0.6667, 0.3333, 0.4081], ["Si", 0.8333, 0.6667, 0.4081], ["Si", 0.8333, 0.1667, 0.4081], ["C", 0.1667, 0.6667, 0.3933], ["C", 0.3333, 0.0, 0.3933], ["C", 0.1667, 0.1667, 0.3933], ["C", 0.3333, 0.5, 0.3933], ["C", 0.5, 0.8333, 0.3933], ["C", 0.5, 0.3333, 0.3933], ["C", 0.6667, 0.6667, 0.3933], ["C", 0.8333, 0.0, 0.3933], ["C", 0.6667, 0.1667, 0.3933], ["C", 0.8333, 0.5, 0.3933], ["C", 0.0, 0.8333, 0.3933], ["C", 0.0, 0.3333, 0.3933], ["H", 0.1667, 0.6667, 0.3681], ["H", 0.3333, 0.0, 0.3681], ["H", 0.1667, 0.1667, 0.3681], ["H", 0.3333, 0.5, 0.3681], ["H", 0.5, 0.8333, 0.3681], ["H", 0.5, 0.3333, 0.3681], ["H", 0.6667, 0.6667, 0.3681], ["H", 0.8333, 0.0, 0.3681], ["H", 0.6667, 0.1667, 0.3681], ["H", 0.8333, 0.5, 0.3681], ["H", 0.0, 0.8333, 0.3681], ["H", 0.0, 0.3333, 0.3681], ["Si", 0.0012, 0.5019, 0.0], ["Si", 0.1678, 0.8339, 0.9994], ["Si", 0.0013, 0.0052, 0.9988], ["Si", 0.1644, 0.3356, 0.9996], ["Si", 0.3322, 0.6671, 0.0004], ["Si", 0.3375, 0.1687, 0.9984], ["Si", 0.5, 0.5019, 1.0], ["Si", 0.6649, 0.83, 0.9993], ["Si", 0.4968, 0.9987, 0.9995], ["Si", 0.6664, 0.3331, 0.0005], ["Si", 0.8352, 0.6664, 0.0001], ["Si", 0.8325, 0.1662, 0.9998], ["C", 0.167, 0.6679, 0.0153], ["C", 0.3324, 0.0006, 0.0146], ["C", 0.1696, 0.17, 0.0134], ["C", 0.3317, 0.5004, 0.0146], ["C", 0.4994, 0.8334, 0.0144], ["C", 0.5004, 0.3351, 0.0146], ["C", 0.6682, 0.6663, 0.0148], ["C", 0.832, 0.9987, 0.0141], ["C", 0.665, 0.1645, 0.0143], ["C", 0.8339, 0.4994, 0.0148], ["C", 0.0017, 0.8369, 0.0136], ["C", 0.9982, 0.3337, 0.015], ["Si", 0.1668, 0.667, 0.0594], ["Si", 0.333, 0.0001, 0.059], ["Si", 0.1675, 0.1673, 0.0586], ["Si", 0.3328, 0.4999, 0.0591], ["Si", 0.4999, 0.8335, 0.059], ["Si", 0.4998, 0.3336, 0.059], ["Si", 0.6671, 0.6666, 0.0591], ["Si", 0.833, 0.9995, 0.0588], ["Si", 0.6663, 0.166, 0.059], ["Si", 0.8334, 0.4998, 0.0592], ["Si", 0.0005, 0.8344, 0.0587], ["Si", 0.9997, 0.3335, 0.0592], ["C", 0.1667, 0.5, 0.074], ["C", 0.3333, 0.8333, 0.074], ["C", 0.1667, 1.0, 0.074], ["C", 0.3333, 0.3333, 0.074], ["C", 0.5, 0.6667, 0.074], ["C", 0.5, 0.1667, 0.074], ["C", 0.6667, 0.5, 0.074], ["C", 0.8333, 0.8333, 0.074], ["C", 0.6667, 1.0, 0.074], ["C", 0.8333, 0.3333, 0.074], ["C", 0.0, 0.6667, 0.074], ["C", 0.0, 0.1667, 0.074], ["Si", 0.1667, 0.5, 0.1186], ["Si", 0.3333, 0.8333, 0.1186], ["Si", 0.1667, 1.0, 0.1186], ["Si", 0.3333, 0.3333, 0.1186], ["Si", 0.5, 0.6667, 0.1186], ["Si", 0.5, 0.1667, 0.1186], ["Si", 0.6667, 0.5, 0.1186], ["Si", 0.8333, 0.8333, 0.1186], ["Si", 0.6667, 1.0, 0.1186], ["Si", 0.8333, 0.3333, 0.1186], ["Si", 0.0, 0.6667, 0.1186], ["Si", 0.0, 0.1667, 0.1186], ["C", 0.1667, 0.6667, 0.1334], ["C", 0.3333, 0.0, 0.1334], ["C", 0.1667, 0.1667, 0.1334], ["C", 0.3333, 0.5, 0.1334], ["C", 0.5, 0.8333, 0.1334], ["C", 0.5, 0.3333, 0.1334], ["C", 0.6667, 0.6667, 0.1334], ["C", 0.8333, 0.0, 0.1334], ["C", 0.6667, 0.1667, 0.1334], ["C", 0.8333, 0.5, 0.1334], ["C", 0.0, 0.8333, 0.1334], ["C", 0.0, 0.3333, 0.1334], ["Si", 0.1667, 0.6667, 0.1779], ["Si", 0.3333, 0.0, 0.1779], ["Si", 0.1667, 0.1667, 0.1779], ["Si", 0.3333, 0.5, 0.1779], ["Si", 0.5, 0.8333, 0.1779], ["Si", 0.5, 0.3333, 0.1779], ["Si", 0.6667, 0.6667, 0.1779], ["Si", 0.8333, 0.0, 0.1779], ["Si", 0.6667, 0.1667, 0.1779], ["Si", 0.8333, 0.5, 0.1779], ["Si", 0.0, 0.8333, 0.1779], ["Si", 0.0, 0.3333, 0.1779], ["C", 1.0, 0.5, 0.1926], ["C", 0.1667, 0.8333, 0.1926], ["C", 0.0, 0.0, 0.1926], ["C", 0.1667, 0.3333, 0.1926], ["C", 0.3333, 0.6667, 0.1926], ["C", 0.3333, 0.1667, 0.1926], ["C", 0.5, 0.5, 0.1926], ["C", 0.6667, 0.8333, 0.1926], ["C", 0.5, 1.0, 0.1926], ["C", 0.6667, 0.3333, 0.1926], ["C", 0.8333, 0.6667, 0.1926], ["C", 0.8333, 0.1667, 0.1926], ["Si", 1.0, 0.5, 0.2372], ["Si", 0.1667, 0.8333, 0.2372], ["Si", 0.0, 0.0, 0.2372], ["Si", 0.1667, 0.3333, 0.2372], ["Si", 0.3333, 0.6667, 0.2372], ["Si", 0.3333, 0.1667, 0.2372], ["Si", 0.5, 0.5, 0.2372], ["Si", 0.6667, 0.8333, 0.2372], ["Si", 0.5, 1.0, 0.2372], ["Si", 0.6667, 0.3333, 0.2372], ["Si", 0.8333, 0.6667, 0.2372], ["Si", 0.8333, 0.1667, 0.2372], ["C", 0.1667, 0.6667, 0.252], ["C", 0.3333, 0.0, 0.252], ["C", 0.1667, 0.1667, 0.252], ["C", 0.3333, 0.5, 0.252], ["C", 0.5, 0.8333, 0.252], ["C", 0.5, 0.3333, 0.252], ["C", 0.6667, 0.6667, 0.252], ["C", 0.8333, 0.0, 0.252], ["C", 0.6667, 0.1667, 0.252], ["C", 0.8333, 0.5, 0.252], ["C", 0.0, 0.8333, 0.252], ["C", 0.0, 0.3333, 0.252], ["H", 0.1667, 0.6667, 0.2772], ["H", 0.3333, 0.0, 0.2772], ["H", 0.1667, 0.1667, 0.2772], ["H", 0.3333, 0.5, 0.2772], ["H", 0.5, 0.8333, 0.2772], ["H", 0.5, 0.3333, 0.2772], ["H", 0.6667, 0.6667, 0.2772], ["H", 0.8333, 0.0, 0.2772], ["H", 0.6667, 0.1667, 0.2772], ["H", 0.8333, 0.5, 0.2772], ["H", 0.0, 0.8333, 0.2772], ["H", 0.0, 0.3333, 0.2772], ["O", 0.9175, 0.9679, 0.8444], ["O", 0.7106, 0.0018, 0.8045], ["Ti", 0.3265, 0.9527, 0.8589], ["Ti", 0.7859, 0.476, 0.8235], ["O", 0.5157, 0.9343, 0.8544], ["Ti", 0.1337, 0.5741, 0.8276], ["O", 0.1443, 0.3409, 0.9607], ["O", 0.3194, 0.5089, 0.912], ["O", 0.6594, 0.1946, 0.7455], ["O", 0.408, 0.1291, 0.8469], ["O", 0.128, 0.914, 0.7909], ["O", 0.5021, 0.3413, 0.7344], ["O", 0.5009, 0.7123, 0.7998], ["O", 0.8447, 0.1741, 0.6838], ["Ti", 0.6634, 0.4737, 0.7105], ["O", 0.8441, 0.1666, 0.9613], ["O", 0.4786, 0.9853, 0.6832], ["O", 0.503, 0.4988, 0.6844], ["O", 0.6435, 0.806, 0.6834], ["O", 0.1778, 0.2318, 0.7404], ["Ti", 0.4762, 0.1524, 0.7575], ["Hf", 0.6614, 0.0063, 0.8927], ["O", 0.3305, 0.6669, 0.961], ["Ti", 0.2804, 0.3913, 0.8752], ["Ti", 0.3388, 0.8405, 0.9328], ["O", 0.5346, 0.3467, 0.9085], ["O", 0.6674, 0.1799, 0.908], ["O", 0.4947, 0.8239, 0.9139], ["Ti", 0.24, 0.8513, 0.7782], ["O", 0.9749, 0.815, 0.7335], ["Ti", 0.9829, 0.6783, 0.9322], ["O", 0.3612, 0.173, 0.9602], ["O", 0.0274, 0.2189, 0.8013], ["O", 0.6584, 0.3216, 0.9622], ["O", 0.8215, 0.6407, 0.6843], ["Ti", 0.4966, 0.6831, 0.7114], ["Ti", 0.8729, 0.1028, 0.8264], ["O", 0.8501, 0.999, 0.742], ["O", 0.6479, 0.8088, 0.9612], ["O", 0.0011, 0.0197, 0.6837], ["Ti", 0.3519, 0.8586, 0.7115], ["O", 0.0, 0.3547, 0.91], ["Ti", 0.5173, 0.8836, 0.8118], ["Hf", 0.9567, 0.8035, 0.8225], ["O", 0.9884, 0.319, 0.7446], ["O", 0.3325, 0.197, 0.684], ["Ti", 0.8323, 0.3389, 0.7565], ["O", 0.6354, 0.6482, 0.9044], ["Ti", 0.8292, 0.8254, 0.7491], ["O", 0.9621, 0.4636, 0.8521], ["O", 0.1397, 0.1991, 0.9029], ["O", 0.8538, 0.6647, 0.962], ["Ti", 0.1525, 0.5017, 0.9318], ["Ti", 0.5184, 0.6606, 0.9344], ["Ti", 0.3947, 0.2869, 0.8273], ["O", 0.1281, 0.9088, 0.8567], ["Ti", 0.6631, 0.5122, 0.8849], ["O", 0.225, 0.2291, 0.8459], ["Hf", 0.0086, 0.6649, 0.7137], ["O", 0.8037, 0.7734, 0.7903], ["O", 0.1718, 0.8232, 0.9605], ["O", 0.4747, 0.814, 0.7332], ["O", 0.0083, 0.0369, 0.9605], ["O", 0.4783, 0.9922, 0.9605], ["O", 0.4069, 0.198, 0.7895], ["O", 0.175, 0.3305, 0.6846], ["O", 0.6604, 0.3482, 0.6825], ["O", 0.8146, 0.166, 0.8599], ["Hf", 0.0309, 0.9989, 0.8857], ["O", 0.9945, 0.8283, 0.9116], ["O", 0.3556, 0.9748, 0.9027], ["O", 0.4668, 0.4424, 0.859], ["O", 0.8552, 0.0181, 0.9059], ["O", 0.4965, 0.5175, 0.9619], ["O", 0.2263, 0.4987, 0.8519], ["O", 0.0045, 0.5175, 0.6832], ["O", 0.7995, 0.6377, 0.8505], ["O", 0.81, 0.3453, 0.7973], ["O", 0.1789, 0.7208, 0.7431], ["O", 0.3287, 0.9896, 0.7382], ["Ti", 0.3264, 0.3288, 0.7126], ["Ti", 0.8432, 0.3568, 0.884], ["O", 0.1678, 0.6721, 0.9138], ["O", 0.1505, 0.5115, 0.79], ["O", 0.6914, 0.3626, 0.8582], ["Ti", 0.5193, 0.21, 0.9342], ["Hf", 0.5278, 0.5622, 0.7792], ["Hf", 0.9791, 0.1558, 0.7134], ["O", 0.2693, 0.7829, 0.8226], ["O", 0.8237, 0.4972, 0.7362], ["O", 0.3366, 0.3958, 0.7946], ["O", 0.8405, 0.5151, 0.9057], ["Ti", 0.9868, 0.1685, 0.9363], ["O", 0.1753, 0.8202, 0.6841], ["O", 0.0165, 0.518, 0.9614], ["O", 0.6214, 0.4665, 0.8032], ["Ti", 0.1572, 0.3505, 0.7755], ["O", 0.3449, 0.68, 0.684], ["O", 0.3781, 0.5116, 0.7375], ["O", 0.4467, 0.9736, 0.7857], ["O", 0.6501, 0.6551, 0.7367], ["O", 0.981, 0.6335, 0.8095]]}, "structure_after_r2scan": {"lattice_angstrom": [[9.228, 5.328, 0.0], [-9.228, 5.328, 0.0], [0.0, 0.0, 42.467]], "sites_fractional": [["Si", 0.9998, 0.5004, 0.6455], ["Si", 0.168, 0.8321, 0.6454], ["Si", 0.9989, 0.0013, 0.6459], ["Si", 0.1659, 0.3324, 0.645], ["Si", 0.3336, 0.6677, 0.645], ["Si", 0.3314, 0.1701, 0.6459], ["Si", 0.5002, 0.4994, 0.6445], ["Si", 0.664, 0.8303, 0.6455], ["Si", 0.4975, 0.9989, 0.6451], ["Si", 0.6652, 0.3338, 0.6441], ["Si", 0.8301, 0.662, 0.6453], ["Si", 0.8329, 0.1666, 0.6459], ["C", 0.1674, 0.6665, 0.6303], ["C", 0.3317, 0.0019, 0.6314], ["C", 0.1654, 0.1665, 0.6301], ["C", 0.3334, 0.5002, 0.6311], ["C", 0.4996, 0.8337, 0.6303], ["C", 0.4988, 0.3332, 0.63], ["C", 0.6664, 0.6654, 0.6304], ["C", 0.8306, 0.9981, 0.631], ["C", 0.6653, 0.1661, 0.6315], ["C", 0.8328, 0.4986, 0.6299], ["C", 0.999, 0.8317, 0.6323], ["C", 0.0, 0.3337, 0.631], ["Si", 0.167, 0.6666, 0.586], ["Si", 0.3327, 0.0004, 0.5864], ["Si", 0.1664, 0.1666, 0.5861], ["Si", 0.3332, 0.5, 0.5861], ["Si", 0.5, 0.8335, 0.586], ["Si", 0.4995, 0.3333, 0.5858], ["Si", 0.6667, 0.6663, 0.586], ["Si", 0.8326, 0.9995, 0.5865], ["Si", 0.6664, 0.1664, 0.5863], ["Si", 0.8332, 0.4997, 0.5859], ["Si", 0.9997, 0.8329, 0.5867], ["Si", 0.0001, 0.3333, 0.5863], ["C", 0.1667, 0.5, 0.5713], ["C", 0.3333, 0.8333, 0.5713], ["C", 0.1667, 1.0, 0.5713], ["C", 0.3333, 0.3333, 0.5713], ["C", 0.5, 0.6667, 0.5713], ["C", 0.5, 0.1667, 0.5713], ["C", 0.6667, 0.5, 0.5713], ["C", 0.8333, 0.8333, 0.5713], ["C", 0.6667, 1.0, 0.5713], ["C", 0.8333, 0.3333, 0.5713], ["C", 0.0, 0.6667, 0.5713], ["C", 0.0, 0.1667, 0.5713], ["Si", 0.1667, 0.5, 0.5267], ["Si", 0.3333, 0.8333, 0.5267], ["Si", 0.1667, 1.0, 0.5267], ["Si", 0.3333, 0.3333, 0.5267], ["Si", 0.5, 0.6667, 0.5267], ["Si", 0.5, 0.1667, 0.5267], ["Si", 0.6667, 0.5, 0.5267], ["Si", 0.8333, 0.8333, 0.5267], ["Si", 0.6667, 1.0, 0.5267], ["Si", 0.8333, 0.3333, 0.5267], ["Si", 0.0, 0.6667, 0.5267], ["Si", 0.0, 0.1667, 0.5267], ["C", 0.1667, 0.6667, 0.5119], ["C", 0.3333, 0.0, 0.5119], ["C", 0.1667, 0.1667, 0.5119], ["C", 0.3333, 0.5, 0.5119], ["C", 0.5, 0.8333, 0.5119], ["C", 0.5, 0.3333, 0.5119], ["C", 0.6667, 0.6667, 0.5119], ["C", 0.8333, 0.0, 0.5119], ["C", 0.6667, 0.1667, 0.5119], ["C", 0.8333, 0.5, 0.5119], ["C", 0.0, 0.8333, 0.5119], ["C", 0.0, 0.3333, 0.5119], ["Si", 0.1667, 0.6667, 0.4674], ["Si", 0.3333, 0.0, 0.4674], ["Si", 0.1667, 0.1667, 0.4674], ["Si", 0.3333, 0.5, 0.4674], ["Si", 0.5, 0.8333, 0.4674], ["Si", 0.5, 0.3333, 0.4674], ["Si", 0.6667, 0.6667, 0.4674], ["Si", 0.8333, 0.0, 0.4674], ["Si", 0.6667, 0.1667, 0.4674], ["Si", 0.8333, 0.5, 0.4674], ["Si", 0.0, 0.8333, 0.4674], ["Si", 0.0, 0.3333, 0.4674], ["C", 1.0, 0.5, 0.4527], ["C", 0.1667, 0.8333, 0.4527], ["C", 0.0, 0.0, 0.4527], ["C", 0.1667, 0.3333, 0.4527], ["C", 0.3333, 0.6667, 0.4527], ["C", 0.3333, 0.1667, 0.4527], ["C", 0.5, 0.5, 0.4527], ["C", 0.6667, 0.8333, 0.4527], ["C", 0.5, 1.0, 0.4527], ["C", 0.6667, 0.3333, 0.4527], ["C", 0.8333, 0.6667, 0.4527], ["C", 0.8333, 0.1667, 0.4527], ["Si", 1.0, 0.5, 0.4081], ["Si", 0.1667, 0.8333, 0.4081], ["Si", 0.0, 0.0, 0.4081], ["Si", 0.1667, 0.3333, 0.4081], ["Si", 0.3333, 0.6667, 0.4081], ["Si", 0.3333, 0.1667, 0.4081], ["Si", 0.5, 0.5, 0.4081], ["Si", 0.6667, 0.8333, 0.4081], ["Si", 0.5, 1.0, 0.4081], ["Si", 0.6667, 0.3333, 0.4081], ["Si", 0.8333, 0.6667, 0.4081], ["Si", 0.8333, 0.1667, 0.4081], ["C", 0.1667, 0.6667, 0.3933], ["C", 0.3333, 0.0, 0.3933], ["C", 0.1667, 0.1667, 0.3933], ["C", 0.3333, 0.5, 0.3933], ["C", 0.5, 0.8333, 0.3933], ["C", 0.5, 0.3333, 0.3933], ["C", 0.6667, 0.6667, 0.3933], ["C", 0.8333, 0.0, 0.3933], ["C", 0.6667, 0.1667, 0.3933], ["C", 0.8333, 0.5, 0.3933], ["C", 0.0, 0.8333, 0.3933], ["C", 0.0, 0.3333, 0.3933], ["H", 0.1667, 0.6667, 0.3681], ["H", 0.3333, 0.0, 0.3681], ["H", 0.1667, 0.1667, 0.3681], ["H", 0.3333, 0.5, 0.3681], ["H", 0.5, 0.8333, 0.3681], ["H", 0.5, 0.3333, 0.3681], ["H", 0.6667, 0.6667, 0.3681], ["H", 0.8333, 0.0, 0.3681], ["H", 0.6667, 0.1667, 0.3681], ["H", 0.8333, 0.5, 0.3681], ["H", 0.0, 0.8333, 0.3681], ["H", 0.0, 0.3333, 0.3681], ["Si", 0.0016, 0.5015, 0.0003], ["Si", 0.1682, 0.8332, 0.9999], ["Si", 0.0018, 0.0045, 0.9996], ["Si", 0.1649, 0.3354, 0.0001], ["Si", 0.3329, 0.6663, 0.0007], ["Si", 0.338, 0.1678, 0.9987], ["Si", 0.5003, 0.5008, 0.0003], ["Si", 0.6655, 0.8289, 0.9993], ["Si", 0.4976, 0.9982, 1.0], ["Si", 0.6669, 0.3324, 0.0007], ["Si", 0.8362, 0.6665, 0.0001], ["Si", 0.8327, 0.1655, 0.0004], ["C", 0.1675, 0.6674, 0.0154], ["C", 0.3328, 1.0, 0.0147], ["C", 0.1705, 0.1699, 0.0136], ["C", 0.3326, 0.4999, 0.0147], ["C", 0.5004, 0.8329, 0.0144], ["C", 0.501, 0.3345, 0.0146], ["C", 0.6688, 0.6656, 0.0147], ["C", 0.832, 0.9978, 0.0143], ["C", 0.6656, 0.1644, 0.0145], ["C", 0.8341, 0.4992, 0.0147], ["C", 0.0022, 0.8364, 0.0138], ["C", 0.9985, 0.3334, 0.0151], ["Si", 0.167, 0.6668, 0.0594], ["Si", 0.3329, 0.9999, 0.0591], ["Si", 0.1678, 0.1674, 0.0587], ["Si", 0.3328, 0.4997, 0.0592], ["Si", 0.5, 0.8334, 0.0591], ["Si", 0.4999, 0.3335, 0.0591], ["Si", 0.6673, 0.6664, 0.0591], ["Si", 0.8327, 0.9991, 0.0589], ["Si", 0.6663, 0.1658, 0.0591], ["Si", 0.8333, 0.4996, 0.0592], ["Si", 0.0005, 0.8342, 0.0588], ["Si", 0.9996, 0.3334, 0.0593], ["C", 0.1667, 0.5, 0.074], ["C", 0.3333, 0.8333, 0.074], ["C", 0.1667, 1.0, 0.074], ["C", 0.3333, 0.3333, 0.074], ["C", 0.5, 0.6667, 0.074], ["C", 0.5, 0.1667, 0.074], ["C", 0.6667, 0.5, 0.074], ["C", 0.8333, 0.8333, 0.074], ["C", 0.6667, 1.0, 0.074], ["C", 0.8333, 0.3333, 0.074], ["C", 0.0, 0.6667, 0.074], ["C", 0.0, 0.1667, 0.074], ["Si", 0.1667, 0.5, 0.1186], ["Si", 0.3333, 0.8333, 0.1186], ["Si", 0.1667, 1.0, 0.1186], ["Si", 0.3333, 0.3333, 0.1186], ["Si", 0.5, 0.6667, 0.1186], ["Si", 0.5, 0.1667, 0.1186], ["Si", 0.6667, 0.5, 0.1186], ["Si", 0.8333, 0.8333, 0.1186], ["Si", 0.6667, 1.0, 0.1186], ["Si", 0.8333, 0.3333, 0.1186], ["Si", 0.0, 0.6667, 0.1186], ["Si", 0.0, 0.1667, 0.1186], ["C", 0.1667, 0.6667, 0.1334], ["C", 0.3333, 0.0, 0.1334], ["C", 0.1667, 0.1667, 0.1334], ["C", 0.3333, 0.5, 0.1334], ["C", 0.5, 0.8333, 0.1334], ["C", 0.5, 0.3333, 0.1334], ["C", 0.6667, 0.6667, 0.1334], ["C", 0.8333, 0.0, 0.1334], ["C", 0.6667, 0.1667, 0.1334], ["C", 0.8333, 0.5, 0.1334], ["C", 0.0, 0.8333, 0.1334], ["C", 0.0, 0.3333, 0.1334], ["Si", 0.1667, 0.6667, 0.1779], ["Si", 0.3333, 0.0, 0.1779], ["Si", 0.1667, 0.1667, 0.1779], ["Si", 0.3333, 0.5, 0.1779], ["Si", 0.5, 0.8333, 0.1779], ["Si", 0.5, 0.3333, 0.1779], ["Si", 0.6667, 0.6667, 0.1779], ["Si", 0.8333, 0.0, 0.1779], ["Si", 0.6667, 0.1667, 0.1779], ["Si", 0.8333, 0.5, 0.1779], ["Si", 0.0, 0.8333, 0.1779], ["Si", 0.0, 0.3333, 0.1779], ["C", 1.0, 0.5, 0.1926], ["C", 0.1667, 0.8333, 0.1926], ["C", 0.0, 0.0, 0.1926], ["C", 0.1667, 0.3333, 0.1926], ["C", 0.3333, 0.6667, 0.1926], ["C", 0.3333, 0.1667, 0.1926], ["C", 0.5, 0.5, 0.1926], ["C", 0.6667, 0.8333, 0.1926], ["C", 0.5, 1.0, 0.1926], ["C", 0.6667, 0.3333, 0.1926], ["C", 0.8333, 0.6667, 0.1926], ["C", 0.8333, 0.1667, 0.1926], ["Si", 1.0, 0.5, 0.2372], ["Si", 0.1667, 0.8333, 0.2372], ["Si", 0.0, 0.0, 0.2372], ["Si", 0.1667, 0.3333, 0.2372], ["Si", 0.3333, 0.6667, 0.2372], ["Si", 0.3333, 0.1667, 0.2372], ["Si", 0.5, 0.5, 0.2372], ["Si", 0.6667, 0.8333, 0.2372], ["Si", 0.5, 1.0, 0.2372], ["Si", 0.6667, 0.3333, 0.2372], ["Si", 0.8333, 0.6667, 0.2372], ["Si", 0.8333, 0.1667, 0.2372], ["C", 0.1667, 0.6667, 0.252], ["C", 0.3333, 0.0, 0.252], ["C", 0.1667, 0.1667, 0.252], ["C", 0.3333, 0.5, 0.252], ["C", 0.5, 0.8333, 0.252], ["C", 0.5, 0.3333, 0.252], ["C", 0.6667, 0.6667, 0.252], ["C", 0.8333, 0.0, 0.252], ["C", 0.6667, 0.1667, 0.252], ["C", 0.8333, 0.5, 0.252], ["C", 0.0, 0.8333, 0.252], ["C", 0.0, 0.3333, 0.252], ["H", 0.1667, 0.6667, 0.2772], ["H", 0.3333, 0.0, 0.2772], ["H", 0.1667, 0.1667, 0.2772], ["H", 0.3333, 0.5, 0.2772], ["H", 0.5, 0.8333, 0.2772], ["H", 0.5, 0.3333, 0.2772], ["H", 0.6667, 0.6667, 0.2772], ["H", 0.8333, 0.0, 0.2772], ["H", 0.6667, 0.1667, 0.2772], ["H", 0.8333, 0.5, 0.2772], ["H", 0.0, 0.8333, 0.2772], ["H", 0.0, 0.3333, 0.2772], ["O", 0.9187, 0.9579, 0.8464], ["O", 0.7084, 0.9805, 0.8062], ["Ti", 0.3292, 0.9368, 0.8601], ["Ti", 0.7882, 0.4722, 0.8228], ["O", 0.5187, 0.9208, 0.8559], ["Ti", 0.1318, 0.5581, 0.8285], ["O", 0.1453, 0.3418, 0.9612], ["O", 0.3203, 0.5072, 0.9119], ["O", 0.6517, 0.1865, 0.7468], ["O", 0.4076, 0.114, 0.8481], ["O", 0.1471, 0.9113, 0.7938], ["O", 0.4992, 0.3456, 0.7356], ["O", 0.4996, 0.686, 0.8005], ["O", 0.8416, 0.1713, 0.6839], ["Ti", 0.6672, 0.4786, 0.7099], ["O", 0.8437, 0.1646, 0.9618], ["O", 0.4793, 0.9853, 0.6836], ["O", 0.5011, 0.4985, 0.6844], ["O", 0.6434, 0.8049, 0.6837], ["O", 0.1745, 0.223, 0.7395], ["Ti", 0.4735, 0.1644, 0.7544], ["Hf", 0.6669, 0.001, 0.893], ["O", 0.3311, 0.6647, 0.9613], ["Ti", 0.2748, 0.3763, 0.8781], ["Ti", 0.3425, 0.8367, 0.9336], ["O", 0.5378, 0.3404, 0.9086], ["O", 0.6702, 0.1728, 0.9082], ["O", 0.4975, 0.8207, 0.9147], ["Ti", 0.2414, 0.8308, 0.78], ["O", 0.9736, 0.8115, 0.734], ["Ti", 0.9908, 0.6859, 0.9326], ["O", 0.3625, 0.1706, 0.9604], ["O", 0.0221, 0.2054, 0.8012], ["O", 0.6597, 0.3187, 0.9623], ["O", 0.8179, 0.6397, 0.6844], ["Ti", 0.4971, 0.6812, 0.7112], ["Ti", 0.8711, 0.087, 0.8269], ["O", 0.8456, 0.9953, 0.7416], ["O", 0.6496, 0.8051, 0.9611], ["O", 0.0004, 0.0163, 0.6837], ["Ti", 0.3536, 0.857, 0.7118], ["O", 0.9978, 0.3525, 0.9106], ["Ti", 0.5157, 0.8574, 0.8137], ["Hf", 0.9678, 0.7992, 0.8238], ["O", 0.9853, 0.3114, 0.7448], ["O", 0.3328, 0.195, 0.6843], ["Ti", 0.8288, 0.3329, 0.7556], ["O", 0.6316, 0.6372, 0.9039], ["Ti", 0.8281, 0.8232, 0.7499], ["O", 0.9606, 0.4557, 0.8528], ["O", 0.147, 0.2052, 0.9056], ["O", 0.8582, 0.6684, 0.9619], ["Ti", 0.1503, 0.4984, 0.9326], ["Ti", 0.5204, 0.6554, 0.9344], ["Ti", 0.3719, 0.2564, 0.8294], ["O", 0.1347, 0.8992, 0.8581], ["Ti", 0.6745, 0.5056, 0.8859], ["O", 0.2026, 0.1883, 0.8497], ["Hf", 0.0109, 0.6654, 0.7138], ["O", 0.8351, 0.8001, 0.7913], ["O", 0.1725, 0.8221, 0.9608], ["O", 0.4745, 0.809, 0.7337], ["O", 0.0084, 0.0343, 0.9613], ["O", 0.4805, 0.992, 0.961], ["O", 0.4291, 0.1926, 0.7914], ["O", 0.1723, 0.329, 0.6842], ["O", 0.6579, 0.3469, 0.6829], ["O", 0.8156, 0.159, 0.8596], ["Hf", 0.0491, 0.0091, 0.8847], ["O", 0.0045, 0.8348, 0.9115], ["O", 0.3591, 0.9703, 0.9036], ["O", 0.4492, 0.4122, 0.8577], ["O", 0.8651, 0.0214, 0.9061], ["O", 0.4966, 0.5131, 0.962], ["O", 0.211, 0.4675, 0.8527], ["O", 0.0016, 0.5155, 0.6834], ["O", 0.8042, 0.6312, 0.8503], ["O", 0.8197, 0.345, 0.7964], ["O", 0.1772, 0.7119, 0.7426], ["O", 0.3343, 0.982, 0.7401], ["Ti", 0.3192, 0.3275, 0.7112], ["Ti", 0.8417, 0.3478, 0.8841], ["O", 0.1695, 0.6708, 0.9142], ["O", 0.1565, 0.5028, 0.7903], ["O", 0.6924, 0.3582, 0.8582], ["Ti", 0.5202, 0.2041, 0.935], ["Hf", 0.5119, 0.5329, 0.7777], ["Hf", 0.9742, 0.1485, 0.7128], ["O", 0.2676, 0.7597, 0.827], ["O", 0.8225, 0.4936, 0.7358], ["O", 0.3243, 0.3657, 0.7951], ["O", 0.8418, 0.5134, 0.906], ["Ti", 0.9849, 0.1631, 0.9375], ["O", 0.1753, 0.82, 0.6845], ["O", 0.0174, 0.5175, 0.9617], ["O", 0.6437, 0.4776, 0.7996], ["Ti", 0.1495, 0.3369, 0.7752], ["O", 0.3445, 0.6767, 0.6842], ["O", 0.3703, 0.5032, 0.7371], ["O", 0.4398, 0.9361, 0.7882], ["O", 0.6477, 0.6498, 0.7379], ["O", 0.9881, 0.6281, 0.8097]]}, "definitions": "The barrier for holes is the channel's valence edge less the insulator's, and that for electrons is the insulator's conduction edge less the channel's. By our own rule, the glass's valence edge passes over one filled level for every 20 anions, which in oxides usually puts it 0.2 to 0.7 eV under the highest, and with nitrogen can put it further. Its conduction edge passes over up to as many empty levels that are spread over fewer than ten atoms.", "run_times": ["r²SCAN and HSE06 on the channel's crystal (8 atoms): 8 s on 16 vCPUs (Intel Xeon).", "melt, quench and vibrations of the glass with PET-MAD, 6 runs (105 atoms): 1,801 to 2,863 s each on 4 vCPUs (AMD EPYC).", "r²SCAN relaxation of the glass in the DFT code, 6 runs (105 atoms): 238 to 705 s each on 16 vCPUs (AMD EPYC, Intel Xeon).", "levels of the glass in the DFT code, once with HSE06 and twice with dielectric-dependent PBE0, 6 runs (105 atoms): 349 to 1,155 s each on 16 vCPUs (AMD EPYC, Intel Xeon).", "melt and quench of the insulator on the channel with PET-MAD, 10 runs (270 atoms): 1,122 to 3,413 s each on 16 vCPUs (AMD EPYC, Intel Xeon).", "r²SCAN relaxation of the stack in the DFT code, 10 runs (366 atoms): 233 to 692 s each on 16 vCPUs (AMD EPYC, Intel Xeon)."]}